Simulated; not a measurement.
{"formula": "SrNiZn2", "space_group": "Cmcm", "property": "orbital make-up of the electronic states", "method": {"name": "r²SCAN, with Löwdin's projections of the states", "program": "our DFT code", "known_error": "In our tests on 61 crystals, our DFT code and VASP agreed within 0.05 eV on a centre and 1 point on a share nine times in ten, but another choice of orbitals often changes a share by 10 to 60% of itself, and typically moves a centre by 0.1 eV, or by 0.3 for an early metal's d and 0.7 for a metal's p."}, "notes": ["Our DFT code projects the states on free atoms' orbitals, made orthogonal by Löwdin's method, and our own script averages over energy, so counts and shares are approximate.", "A shell's centre is the mean energy of the middle 80% of its filled states, over all its element's atoms, and its marks are the means around their 10% and 90% points. Its count includes its share of the bonds, so a formally empty shell has one too.", "In our tests against measurement (in arXiv:1505.05245 and arXiv:2007.11150), r²SCAN put the d states of Zn and Cd 1.6 to 3.2 eV too high.", "Energies are from the Fermi level, and states are counted down to −12 eV, or −17 for Zn 3d. A shell may have gaps between its marks, so its centre is a mean and needn't be a level. Weight in a distant band can pull a mark far out, and the centre too.", "Densities of states are of both spins, and are converged to about 5%, except beside narrow peaks and in dips. Those at the Fermi level are averaged over about 0.1 eV, so beside a steep edge they take in its tail.", "The empty d shell of Sr is projected on for the shares, and not for the counts.", "The d shell of Sr is wide enough to take in part of the neighbours' states, so its weight at the Fermi level can be too high."], "caution": "Some of these results are doubtful; see the notes after them.", "values": {"filled_shells": {"Ni 3d": {"electrons_per_atom": 9.2, "centre_eV": -1.62, "lower_mark_eV": -2.6, "upper_mark_eV": -0.9}, "Zn 3d": {"electrons_per_atom": 10.0, "centre_eV": -7.34, "lower_mark_eV": -7.7, "upper_mark_eV": -7.0}}, "states_at_the_fermi_level_per_eV_per_atom": 0.57, "mean_states_per_eV_per_atom_in_ranges_from_the_fermi_level": {"−1.5 to 0 eV": 0.97, "−0.3 to 0 eV": 0.52, "0 to 0.3 eV": 0.57, "0 to 1.5 eV": 0.48}, "shares_at_the_fermi_level_percent": {"Sr 4d": 30, "Ni 3d": 23, "Zn 3d": 1, "the rest": 46}, "states_at_the_fermi_level_per_eV_per_atom_of_its_element": {"Sr 4d": 0.67, "Ni 3d": 0.53, "Zn 3d": 0.01}}, "structure": {"cell": {"a": 4.02, "b": 10.918, "c": 7.295}, "sites": [["Sr", "4c", 0, 0.0451, 0.25], ["Ni", "4c", 0, 0.7702, 0.25], ["Zn", "8f", 0, 0.314, 0.0659]], "relaxed_in": "r²SCAN", "starting_structure": "a calculated one from the Open Quantum Materials Database"}, "ground_state": {"method": "r²SCAN", "program": "our DFT code", "energy_above_hull_meV_per_atom": 18, "magnetic_order": "none"}, "notes_on_the_results": {"notes": ["Within 1.5 eV of the Fermi level the density of states, per eV and atom and averaged over about 0.1 eV, is highest (3.49) at −1.45 eV. It stays above half of that from −1.73 to −1.32 eV, which reaches beyond those 1.5 eV. Within 1.5 eV of the Fermi level it is lowest (0.39) at +0.95 eV.", "The rest of the states lies in shells that aren't named, such as most elements' outer s, or in no orbital, as between the atoms. At the Fermi level it is so large that the named shells are a poor description. Most metals' empty p shells aren't projected on, so their neighbours' counts and shares take in part of that weight."]}, "run_times": {"this_property": ["Our DFT code, r²SCAN single point with density of states, 2 runs (8 atoms, 500 k-points, 2,601-point k-mesh for the density of states): 30 s each on 16 vCPUs (AMD EPYC).", "Of these, the runs added for the analysis of the shells (methods run: r²SCAN) used 8.0 vCPU-minutes.", "Of these, the runs added for the analysis of the Fermi level (methods run: r²SCAN) used 8.0 vCPU-minutes.", "A calculation may also rest on runs that weren't added for it."]}}